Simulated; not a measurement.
{"material": "amorphous SiO₂/largely crystalline HfO₂ with an oxide layer of 75% P and 25% Sr", "family": "dipole layers between amorphous silica and largely crystalline hafnia", "design": {"dopant": "Sr", "codopant": "P", "share": 75}, "added_cations_1e14_per_cm2": {"P": 5.44, "Sr": 1.81}, "method": "Learned potentials made this structure. NEP89 quenched the two films, and PET-MAD relaxed them, and then, with every mass set to 25 u, melted the middle of the stack at 5000 K, held it at 3200 K for 4.5 ps, cooled it to 1400 K in 9 ps and then to 100 K, and relaxed it. r²SCAN at 500 eV (PAW, Γ point, dipole correction) then relaxed it for up to 12 steps, towards 0.12 eV/Å. Atoms tagged 0 stayed where the potentials put them, and those tagged 2 moved as one body. The undoped stacks' and crystalline oxides' values were calculated beforehand in the DFT code, with the same PAW files. A threshold shift is the vacuum step of a blank, which is the same stack with a layer of HfO₂, less this stack's. In trials with P alone, no chain of bonds joined the silica to the hafnia in 3 of 16 cells. The shift of such a cell is that of two separate faces with the oxide between them, and not of a bonded gate stack.", "check_against_measurements": "This method missed its check: for six elements, differences between mean shifts were 0.32 V off, where 0.25 was allowed and predicting no change gives 0.44. That supports a large change's direction, and not its size. The other quantities are unchecked. No measured shift was compared for P. Measured with Sr alone, in other stacks: the most negative of five caps of unknown dose (Kirsch et al., Applied Physics Letters, 2008), whose shifts were 0.25 to 0.6 V in size (Sivasubramani et al., VLSI Symposium 2007).", "limits": "There is no silicon channel, gate metal or fixed charge, and the layer was put at the interface by hand. The potentials have no explicit long-range electrostatics. PET-MAD's energies favour large dipoles more than r²SCAN's do, so it probably exaggerates differences between layers. The slab's free faces can set its gap. The melt's height is fixed by an assumed volume for each oxide, which the added thickness mostly repeats.", "note": "This is one small glass. Its step scatters from glass to glass by 0.6 to 1.2 V, depending on the layer, so only the mean of many is a prediction. A state's shares are as the DFT code divides it among the atoms, and another division would give other shares.", "zero_of_the_shifts": "The blank only adds HfO₂ to HfO₂, which should shift nothing, yet its vacuum step lies 0.26 ± 0.05 V from that of the stack with no layer, for an unknown cause. So the zero of these shifts is unsure by about that much, and those from the blank were mostly more negative than the measured ones.", "threshold_shift_of_all_cells_V": {"mean": -0.526, "standard_error": 0.096, "cells": 126, "mean_from_the_stack_with_no_layer": -0.262}, "r2SCAN": {"vacuum_step_hafnia_less_silica_eV": -0.703, "slab_gap_eV": 4.424, "highest_filled_state_shares": {"O": 0.95, "Si": 0.0, "Hf": 0.02, "Sr": 0.0, "P": 0.02}, "lowest_empty_state_shares": {"O": 0.4, "Si": 0.0, "Hf": 0.6, "Sr": 0.0, "P": 0.0}, "threshold_shift_V": -1.088, "largest_force_left_eV_per_angstrom": 0.089, "dopants": {"P": {"effective_coordination_number": 3.84, "oxygen_bond_angstrom": 1.535, "share_of_its_oxygens_on_Si": 0.24, "share_of_its_oxygens_on_Hf": 0.43}, "Sr": {"effective_coordination_number": 4.95, "oxygen_bond_angstrom": 2.508, "share_of_its_oxygens_on_Si": 0.08, "share_of_its_oxygens_on_Hf": 0.58}}, "Si_O_Si_bridges": 44, "oxygens_on_one_Si": 8, "O_O_bonds": 0}, "structure_from_the_learned_potentials": {"cell_angstrom": [10.5, 10.5, 30.0], "elements": "O O Si O Si O Si O O O O Si O Si O O Si O O O O O O Si O O O O Si O O O Si Si Si O O Si O O Si O Si O O Si Si O O Si O Si Si O Si Si O O O O O O O O O O O Si O O Si Si Hf O O Hf O Hf Hf O O O O O O Hf O Hf O O O O O Hf Hf O Hf Hf O O Hf Hf O O Hf Hf Hf O O Hf O Hf O O O O O O Hf Hf O O O Hf O Hf O O O O O O O O O O O O Hf O O O Hf Hf O O Sr P P O O P P P O O O O P O O O O O O O O O Sr", "tags": "1110001100010010101011111100111101111010010011000101000010111001101101012222221122122222112122221221112112112121112222121212112111211111211211211111111111111111111111111", "positions_angstrom": [[7.609, 2.742, 10.655], [3.767, 5.565, 10.12], [0.705, 7.772, 11.333], [10.055, 2.446, 9.006], [4.059, 4.326, 6.056], [10.076, 6.903, 7.848], [4.987, 5.444, 11.199], [8.726, 0.916, 12.557], [9.13, 8.247, 5.969], [6.52, 6.773, 7.811], [8.006, 0.011, 5.901], [5.834, 8.219, 11.534], [5.602, 4.932, 5.99], [1.937, 6.441, 5.748], [1.215, 7.723, 9.783], [5.473, 0.71, 6.638], [8.144, 4.292, 14.047], [7.048, 4.171, 8.043], [8.731, 5.035, 12.738], [9.766, 10.467, 7.754], [8.779, 0.145, 10.079], [5.601, 8.044, 9.935], [3.715, 0.755, 13.077], [3.254, 1.598, 9.516], [6.243, 4.932, 10.39], [0.038, 6.313, 11.498], [3.003, 5.303, 5.21], [2.064, 6.485, 7.373], [8.551, 9.17, 10.724], [7.472, 2.957, 13.418], [3.957, 3.057, 9.657], [2.607, 5.566, 12.852], [3.913, 1.186, 6.482], [9.655, 5.0, 11.407], [7.434, 4.104, 9.695], [7.301, 8.9, 11.757], [1.704, 8.308, 12.4], [9.46, 9.825, 6.264], [8.776, 4.965, 10.023], [7.665, 1.368, 8.096], [1.809, 9.397, 6.005], [8.245, 8.005, 9.619], [6.841, 5.403, 6.987], [6.835, 9.361, 8.014], [9.906, 8.883, 11.599], [0.739, 3.008, 9.977], [6.793, 7.977, 8.87], [0.389, 10.054, 5.48], [3.007, 0.001, 5.773], [4.722, 0.348, 11.897], [3.948, 2.685, 5.764], [3.216, 4.406, 9.102], [1.074, 7.456, 8.208], [0.328, 6.162, 5.443], [9.141, 1.09, 8.77], [9.542, 6.713, 6.321], [0.075, 3.636, 11.32], [3.537, 4.511, 7.537], [4.819, 9.262, 12.183], [6.112, 1.136, 12.057], [1.606, 4.197, 9.271], [3.166, 1.264, 7.928], [1.465, 8.93, 7.568], [1.759, 1.746, 10.172], [5.395, 6.75, 12.084], [2.218, 7.992, 5.243], [1.036, 1.017, 13.322], [7.527, 1.937, 12.132], [8.254, 5.712, 6.208], [4.103, 0.561, 10.409], [6.946, 0.243, 7.144], [2.469, 1.575, 13.592], [9.787, 8.83, 24.353], [2.783, 2.333, 22.784], [8.032, 4.737, 24.779], [8.036, 0.923, 23.264], [9.781, 2.335, 22.781], [4.534, 0.923, 23.267], [4.711, 5.013, 18.66], [9.818, 6.552, 19.067], [2.784, 7.581, 22.767], [1.035, 9.975, 24.785], [6.268, 7.285, 15.903], [8.038, 9.979, 24.785], [9.785, 5.053, 22.965], [6.286, 8.832, 24.357], [6.284, 10.308, 22.975], [1.037, 6.168, 23.247], [2.622, 1.048, 19.203], [6.8, 9.253, 19.719], [4.532, 9.978, 24.79], [0.935, 1.149, 21.169], [9.79, 7.581, 22.765], [2.786, 3.586, 24.366], [6.284, 3.589, 24.361], [8.033, 2.293, 24.736], [2.829, 2.318, 20.677], [9.783, 3.587, 24.363], [9.786, 10.307, 22.969], [7.014, 5.09, 14.872], [2.838, 7.313, 20.61], [10.008, 10.296, 13.593], [4.536, 2.291, 24.741], [0.411, 4.967, 17.041], [6.034, 7.714, 20.635], [1.035, 0.922, 23.263], [9.713, 2.66, 20.616], [0.981, 6.29, 21.071], [1.035, 7.532, 24.723], [9.949, 7.716, 20.645], [1.035, 4.731, 24.781], [7.968, 5.266, 19.292], [4.522, 6.29, 21.208], [7.786, 5.614, 17.211], [6.285, 5.054, 22.959], [8.038, 7.539, 24.718], [6.28, 2.334, 22.78], [2.787, 5.051, 22.967], [0.798, 5.164, 19.05], [8.036, 6.172, 23.245], [1.21, 3.605, 20.312], [4.536, 4.735, 24.781], [4.263, 3.583, 20.08], [2.785, 8.83, 24.355], [1.71, 7.728, 16.752], [8.018, 0.207, 19.188], [1.031, 2.288, 24.738], [6.413, 1.393, 19.0], [1.464, 10.113, 17.441], [4.593, 1.266, 21.174], [6.287, 7.584, 22.766], [1.034, 9.365, 14.995], [9.583, 4.038, 19.098], [2.796, 5.938, 19.051], [9.819, 1.344, 19.04], [4.678, 4.285, 12.374], [4.538, 7.538, 24.718], [6.423, 3.983, 19.013], [6.236, 2.599, 20.564], [2.785, 10.306, 22.971], [8.027, 6.689, 20.974], [4.241, 8.621, 20.151], [4.535, 6.17, 23.246], [0.872, 0.025, 19.413], [3.673, 4.214, 14.717], [6.052, 6.463, 19.104], [4.628, 10.371, 18.644], [0.206, 4.824, 15.557], [3.334, 4.33, 13.145], [1.366, 8.728, 20.276], [9.527, 9.44, 19.819], [0.975, 9.003, 16.498], [6.62, 5.889, 16.233], [2.759, 3.343, 15.733], [8.058, 1.22, 21.057], [1.298, 3.635, 15.246], [2.572, 3.036, 12.814], [3.113, 3.597, 17.137], [8.871, 9.914, 16.037], [9.625, 0.648, 15.484], [9.895, 8.946, 16.838], [5.345, 5.12, 16.753], [0.494, 5.993, 14.708], [7.973, 3.795, 20.932], [7.831, 10.245, 17.082], [9.405, 4.061, 15.126], [2.899, 1.889, 15.194], [8.563, 9.181, 14.723], [2.552, 7.454, 14.363]]}, "structure_after_r2SCAN": {"cell_angstrom": [10.5, 10.5, 30.0], "elements": "O O Si O Si O Si O O O O Si O Si O O Si O O O O O O Si O O O O Si O O O Si Si Si O O Si O O Si O Si O O Si Si O O Si O Si Si O Si Si O O O O O O O O O O O Si O O Si Si Hf O O Hf O Hf Hf O O O O O O Hf O Hf O O O O O Hf Hf O Hf Hf O O Hf Hf O O Hf Hf Hf O O Hf O Hf O O O O O O Hf Hf O O O Hf O Hf O O O O O O O O O O O O Hf O O O Hf Hf O O Sr P P O O P P P O O O O P O O O O O O O O O Sr", "tags": "1110001100010010101011111100111101111010010011000101000010111001101101012222221122122222112122221221112112112121112222121212112111211111211211211111111111111111111111111", "positions_angstrom": [[7.538, 2.781, 10.584], [3.774, 5.617, 10.034], [0.719, 7.793, 11.321], [10.055, 2.446, 9.006], [4.059, 4.326, 6.056], [10.076, 6.903, 7.848], [4.961, 5.506, 11.145], [8.579, 1.014, 12.46], [9.13, 8.247, 5.969], [6.52, 6.773, 7.811], [8.006, 0.011, 5.901], [5.816, 8.261, 11.541], [5.602, 4.932, 5.99], [1.937, 6.441, 5.748], [1.218, 7.731, 9.769], [5.473, 0.71, 6.638], [7.817, 4.5, 13.834], [7.048, 4.171, 8.043], [8.489, 5.168, 12.523], [9.766, 10.467, 7.754], [8.78, 0.132, 10.056], [5.602, 8.086, 9.933], [3.591, 0.796, 13.037], [3.209, 1.613, 9.509], [6.249, 5.01, 10.377], [-0.03, 6.373, 11.453], [3.003, 5.303, 5.21], [2.064, 6.485, 7.373], [8.544, 9.163, 10.696], [7.271, 3.078, 13.301], [3.92, 3.069, 9.662], [2.477, 5.644, 12.585], [3.913, 1.186, 6.482], [9.577, 5.077, 11.322], [7.406, 4.149, 9.668], [7.298, 8.92, 11.734], [1.767, 8.344, 12.32], [9.46, 9.825, 6.264], [8.77, 4.995, 9.903], [7.665, 1.368, 8.096], [1.809, 9.397, 6.005], [8.248, 7.988, 9.608], [6.841, 5.403, 6.987], [6.835, 9.361, 8.014], [9.906, 8.914, 11.578], [0.704, 3.048, 9.986], [6.793, 7.977, 8.87], [0.389, 10.054, 5.48], [3.007, 0.001, 5.773], [4.627, 0.375, 11.877], [3.948, 2.685, 5.764], [3.195, 4.421, 9.092], [1.074, 7.456, 8.208], [0.328, 6.162, 5.443], [9.141, 1.09, 8.77], [9.542, 6.713, 6.321], [-0.003, 3.705, 11.297], [3.537, 4.511, 7.537], [4.805, 9.308, 12.19], [5.978, 1.218, 11.987], [1.586, 4.227, 9.275], [3.166, 1.264, 7.928], [1.465, 8.93, 7.568], [1.72, 1.78, 10.166], [5.347, 6.792, 12.055], [2.218, 7.992, 5.243], [0.888, 1.083, 13.069], [7.384, 2.021, 12.064], [8.254, 5.712, 6.208], [4.018, 0.538, 10.384], [6.946, 0.243, 7.144], [2.304, 1.641, 13.4], [8.991, 9.175, 23.871], [1.987, 2.678, 22.302], [7.236, 5.082, 24.298], [7.239, 1.268, 22.783], [8.985, 2.68, 22.3], [3.738, 1.268, 22.786], [3.975, 5.32, 18.18], [9.049, 6.9, 18.62], [1.987, 7.926, 22.286], [0.239, 10.32, 24.303], [5.556, 7.514, 15.044], [7.242, 10.324, 24.304], [8.989, 5.398, 22.483], [5.489, 9.176, 23.875], [5.487, 10.652, 22.494], [0.24, 6.513, 22.766], [1.771, 1.578, 18.709], [6.014, 9.581, 19.208], [3.735, 10.323, 24.309], [0.164, 1.445, 20.686], [8.994, 7.926, 22.283], [1.989, 3.931, 23.884], [5.488, 3.934, 23.879], [7.236, 2.638, 24.255], [2.069, 2.737, 20.23], [8.987, 3.932, 23.882], [8.99, 10.652, 22.488], [6.566, 5.264, 14.511], [2.078, 7.662, 20.142], [9.877, 10.359, 13.421], [3.74, 2.636, 24.259], [0.076, 5.244, 16.741], [5.258, 8.052, 20.158], [0.239, 1.267, 22.782], [8.925, 2.984, 20.128], [0.2, 6.654, 20.616], [0.238, 7.877, 24.242], [9.167, 8.084, 20.182], [0.239, 5.076, 24.3], [7.209, 5.628, 18.826], [3.753, 6.653, 20.744], [7.076, 6.179, 16.753], [5.489, 5.399, 22.478], [7.241, 7.884, 24.237], [5.484, 2.678, 22.299], [1.99, 5.396, 22.486], [0.045, 5.518, 18.747], [7.239, 6.516, 22.764], [0.39, 3.957, 20.0], [3.74, 5.08, 24.3], [3.561, 3.956, 19.68], [1.988, 9.174, 23.874], [1.522, 7.867, 16.521], [7.249, 0.516, 18.71], [0.234, 2.633, 24.256], [5.664, 1.722, 18.475], [1.269, 10.274, 17.159], [3.797, 1.595, 20.664], [5.491, 7.929, 22.285], [0.837, 9.455, 14.759], [8.833, 4.387, 18.621], [2.06, 6.192, 18.686], [9.069, 1.678, 18.542], [4.573, 4.339, 12.287], [3.742, 7.883, 24.237], [5.687, 4.306, 18.472], [5.476, 2.927, 20.058], [1.988, 10.651, 22.49], [7.242, 7.029, 20.5], [3.469, 8.961, 19.679], [3.739, 6.515, 22.765], [0.128, 0.383, 18.946], [3.347, 4.305, 14.511], [5.29, 6.786, 18.645], [3.747, 10.786, 18.253], [-0.08, 5.057, 15.266], [3.164, 4.401, 12.928], [0.581, 9.059, 19.779], [8.758, 9.838, 19.458], [0.783, 9.133, 16.262], [5.977, 6.236, 15.688], [2.385, 3.488, 15.495], [7.264, 1.56, 20.562], [0.931, 3.766, 15.02], [2.456, 3.078, 12.583], [2.737, 3.806, 16.888], [8.634, 9.97, 15.787], [9.372, 0.725, 15.272], [9.701, 9.111, 16.669], [4.685, 5.569, 16.258], [0.343, 6.15, 14.382], [7.189, 4.138, 20.432], [7.487, 10.266, 16.714], [9.051, 4.383, 14.936], [2.568, 2.02, 15.024], [8.436, 9.17, 14.5], [2.698, 7.516, 14.273]]}, "run_times": ["melt and quench of 2 cells with the learned potential PET-MAD, 64 runs (169 atoms): 3,320 to 8,867 s each on 4 vCPUs (AMD EPYC).", "r²SCAN relaxation, 127 runs (169 atoms): 142 to 1,340 s each on 16 vCPUs (AMD EPYC, Intel Xeon).", "HSE06 single point, 4 runs (169 atoms): 420 to 1,516 s each on 16 vCPUs (AMD EPYC, Intel Xeon)."]}